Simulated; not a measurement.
{"formula": "Al2W3O12", "space_group": "Pbcn", "property": "the optical frequencies, with the atoms that move in each", "method": {"name": "lattice dynamics at Γ, starting from the crystal as relaxed in r²SCAN+rVV10", "program": "our DFT code", "run_in": "r²SCAN+rVV10", "as_run": ["Our DFT code calculated the vibrations at Γ from displacements in r²SCAN+rVV10, for the relaxed crystal."], "in_general": "The harmonic frequencies at the zone centre of the primitive cell are calculated in the ground state's own method and magnetic order, for a metal or an insulator. They leave out the longitudinal shift, anharmonicity and the rest of the zone, so they can't show that a crystal is stable. Against 15 or more crystals' measurements, r²SCAN's and HSE06's highest frequency was typically 2 or 3% off, more if soft. Our DFT code gives the force constants, or VASP the forces on displaced atoms, from which our own scripts take them. The scripts impose the crystal's symmetry and the acoustic sum rule, and find the modes."}, "notes": ["Our DFT code calculated the vibrations at Γ from displacements in r²SCAN+rVV10, for the relaxed crystal."], "caution": "Some of these results are doubtful; see the notes after them.", "structure": {"cell": {"a": 12.472, "b": 9.04, "c": 9.106}, "sites": [["Al", "8d", 0.1205, 0.2503, 0.036], ["W", "4c", 0, 0.522, 0.25], ["W", "8d", 0.1452, 0.0989, 0.3768], ["O", "8d", 0.0192, 0.1772, 0.4203], ["O", "8d", 0.06, 0.3679, 0.8877], ["O", "8d", 0.0998, 0.4068, 0.1718], ["O", "8d", 0.1398, 0.0952, 0.9024], ["O", "8d", 0.1754, 0.1328, 0.1895], ["O", "8d", 0.2436, 0.1779, 0.4925]], "relaxed_in": "r²SCAN+rVV10", "starting_structure": "a calculated one from the Materials Project"}, "values": {"lowest_optical_vibration_at_Γ_in_cm⁻¹": 14, "highest_vibration_at_Γ_without_the_longitudinal_shift_in_cm⁻¹": 1062}, "notes_on_the_results": {"notes": ["Optical vibrations at Γ in cm⁻¹, each with the element that has the largest share of its kinetic energy: 14 (85% O), 52 (49% W), 57 (60% W), 59 (62% W), 62 (61% W), 67 (62% W), 69 (63% W), 71 (61% W), 73 (61% W), 74 (63% W), 75 (57% W), 78 (71% W), 91 (63% O), 92 (62% W), 94 (58% O), 96 (82% O), 97 (50% O), 98 (64% O), 100 (64% W), 102 (49% W), 107 (67% W), 110 (63% W), 110 (75% W), 114 (74% O), 116 (60% W), 117 (57% W), 118 (73% W), 121 (71% W), 124 (71% W), 127 (66% W), 130 (51% W), 130 (65% W), 131 (79% W), 131 (59% W), 133 (72% W), 135 (74% W), 141 (57% O), 153 (90% O), 154 (69% O), 158 (62% O), 160 (50% W), 160 (51% O), 165 (66% W), 169 (85% O), 169 (77% O), 175 (52% W), 185 (78% O), 193 (82% O), 199 (75% O), 200 (77% O), 201 (87% O), 207 (80% O), 209 (85% O), 211 (74% O), 216 (77% O), 219 (91% O), 220 (84% O), 223 (93% O), 237 (82% O), 238 (81% O), 241 (85% O), 243 (86% O), 245 (94% O), 245 (90% O), 250 (84% O), 270 (82% O), 272 (86% O), 272 (96% O), 275 (75% O), 276 (95% O), 277 (79% O), 279 (89% O), 280 (89% O), 282 (76% O), 283 (91% O), 284 (63% O), 289 (87% O), 292 (75% O), 294 (80% O), 295 (96% O), 296 (79% O), 299 (91% O), 299 (79% O), 300 (79% O), 301 (89% O), 302 (87% O), 303 (92% O), 308 (82% O), 311 (92% O), 315 (84% O), 319 (88% O), 321 (82% O), 321 (83% O), 330 (93% O), 334 (90% O), 335 (76% O), 339 (87% O), 341 (90% O), 342 (86% O), 344 (85% O), 347 (92% O), 348 (90% O), 350 (77% O), 352 (82% O), 354 (85% O), 356 (89% O), 358 (81% O), 363 (70% O), 366 (97% O), 368 (78% O), 371 (91% O), 372 (90% O), 373 (64% O), 378 (96% O), 379 (77% O), 380 (90% O), 387 (95% O), 391 (85% O), 391 (90% O), 393 (78% O), 395 (91% O), 395 (94% O), 396 (74% O), 396 (89% O), 396 (83% O), 399 (87% O), 402 (94% O), 407 (83% O), 408 (74% O), 434 (74% Al), 436 (65% Al), 443 (59% Al), 444 (74% Al), 445 (71% Al), 447 (67% Al), 450 (64% Al), 454 (65% Al), 455 (64% Al), 456 (52% Al), 458 (57% Al), 460 (65% Al), 461 (59% Al), 462 (51% Al), 465 (56% Al), 478 (64% Al), 481 (52% Al), 482 (65% Al), 483 (69% Al), 489 (68% Al), 493 (51% Al), 505 (66% Al), 522 (68% Al), 524 (69% Al), 846 (90% O), 846 (89% O), 847 (90% O), 849 (90% O), 850 (90% O), 856 (89% O), 856 (89% O), 858 (90% O), 860 (90% O), 861 (90% O), 874 (90% O), 891 (90% O), 894 (90% O), 894 (91% O), 898 (91% O), 900 (90% O), 902 (91% O), 904 (91% O), 905 (91% O), 905 (91% O), 907 (91% O), 909 (91% O), 910 (90% O), 913 (91% O), 913 (90% O), 924 (91% O), 926 (92% O), 927 (91% O), 929 (91% O), 995 (94% O), 1001 (92% O), 1003 (96% O), 1014 (96% O), 1023 (95% O), 1035 (98% O), 1038 (95% O), 1038 (96% O), 1040 (98% O), 1042 (96% O), 1043 (98% O), 1044 (92% O), 1045 (97% O), 1047 (97% O), 1055 (96% O), 1056 (97% O), 1058 (98% O), 1061 (100% O), 1062 (95% O). In a polar crystal these are the transverse frequencies.", "The lowest frequency is too near zero to tell whether the crystal would distort, since for such a vibration a real one under 20 cm⁻¹ can't be told from an imaginary one.", "Each element's frequency in cm⁻¹, if one of its atoms moved in every primitive cell, all in step, with the other atoms held, as a root mean square over sites and directions: Al 426, W 321 and O 586. The root mean square of all the frequencies at Γ, with the three acoustic ones as zero, is 531 cm⁻¹."], "on_the_method": {"caveats": ["The lowest frequency is too near zero to tell whether the crystal would distort, since for such a vibration a real one under 20 cm⁻¹ can't be told from an imaginary one."]}}, "run_times": {"this_calculation": ["Our DFT code, r²SCAN+rVV10 finite-difference Γ-point phonons with their ground state (68 atoms, 12 k-points): 10 min on 16 vCPUs (AMD EPYC)."]}}